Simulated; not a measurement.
{"formula": "BaGa(BO3)F2", "space_group": "P6_3/m", "property": "point defect", "of": {"defect": "Si on B's site"}, "method": {"name": "r²SCAN supercell at one k-point, searched from several starting structures in PBEsol, relaxed in VASP, given its energies by single points in our DFT code, corrected for its size, and set against HSE06's band edges", "program": "VASP 6.6.1 for the supercells' structures, with our DFT code for their energies, our DFT code for the band edges and the permittivity, and pydefect 0.10.1 for the correction", "known_error": "Twenty donors' levels were 0.15 eV from measured ones on average, but the seven deeper than 0.1 eV were 0.4 off and the worst 1.4; formation energies were 0.5 eV off for Schottky and Frenkel pairs, nearly all in halides, and a like calculation of neutral oxygen vacancies was 0.8 eV off. All those tests but the oxygen vacancies' had VASP's energies for the supercells, and not our DFT code's. The cells weren't relaxed again in our DFT code, which would usually change the energies only slightly."}, "notes": ["Charges from +1 to −1 were calculated, in a supercell of 64 atoms whose images lie 9.6 Å apart. There, at one mean-value k-point, away from Γ, VASP relaxed seven defect structures with PBEsol, and then, with r²SCAN, the best at each charge that the defect held. A relaxation stops, often at its first step in the second functional, once it is predicted to gain under 4 meV more in the first or 8 meV in the second, and that gain is counted. One that runs out of steps may have up to 50 meV left. The size correction (after Kumagai and Oba) uses a static permittivity of 9.4 to 10.1 by axis.", "The remaining notes are on the crystal's structure and ground state.", "The gap in r²SCAN is typically 20 to 30% too narrow, by our tests."], "caution": "Some of these results are doubtful; see the notes after them.", "structure": {"cell": {"a": 4.894, "c": 9.579}, "sites": [["Ba", "2b", 0, 0, 0], ["Ga", "2c", "1/3", "2/3", 0.25], ["B", "2d", "2/3", "1/3", 0.25], ["O", "6h", 0.3753, 0.0652, 0.25], ["F", "4f", "1/3", "2/3", 0.0457]], "relaxed_in": "r²SCAN", "starting_structure": "a measured one from the Crystallography Open Database"}, "values": {"host_band_gap_eV": 7.21, "stable_charges": null, "transition_levels": [{"charges": "+1/0", "above_valence_band_eV": null, "below_conduction_band_eV": null}, {"charges": "0/-1", "above_valence_band_eV": null, "below_conduction_band_eV": null}], "formation_energy_with_fermi_level_at_valence_band_top_eV": {"+1": -3.15, "0": null, "-1": 8.99}, "formation_energy_with_fermi_level_in_mid_gap_eV": 0.46, "growth_for_these_energies": {"favours_the_defect": "most", "chemical_potentials_from_elements_at_0_K_eV": {"Si": -2.35, "B": -1.65}, "in_equilibrium_with": ["solid BaF₂ from the Materials Project", "solid GaO from our own calculations", "solid SiO₂ from the Materials Project"]}, "unpaired_electrons": {"+1": 0, "0": 1, "-1": 0}}, "ground_state": {"method": "r²SCAN", "program": "our DFT code", "energy_above_hull_meV_per_atom": 0, "magnetic_order": "none"}, "notes_on_the_results": {"notes": ["Aligned by the mean electrostatic potential, HSE06's valence-band top lies 0.86 eV below r²SCAN's, and its conduction-band bottom 0.37 eV above r²SCAN's, whose gap is 5.98 eV with the supercell's settings. Unless it is said below, a deep level stays put while those edges move, so its depth changes by that edge's shift.", "The formation energies and levels are from single points in our DFT code with r²SCAN, at the same k-point, on the structures that VASP relaxed: the perfect cell's and the defect's at charges of +1, 0 and −1, and also as the trapped electron distorts it. The elements' energies are our DFT code's too, as the chemical potentials are. The structures, the spins, the orbitals that decide which states count and the relaxation that follows a capture are VASP's. So are r²SCAN's own gap and band edges above.", "The charges' crossing (+1/−1) lies 6.07 eV above the valence-band top.", "At a charge of +1, it has 3 O at 1.60 Å and 1 F at 1.68 Å, where B had 3 O at 1.37 Å, and lies 0.4 Å off the site, and one F atom has moved 0.7 Å towards the defect's site. At a charge of −1, it has 3 O at 1.69 Å, where B had 3 O at 1.37 Å, and lies 0.4 Å off the site. At a charge of 0 the defect has the localised electron. 36% of its orbital is on one Si, with 41% in all on three O and 9% on one F nearby. The Si's 3 bonds to O, of 1.60 Å, lengthen by 0.02 Å, and its bond to F, of 1.68 Å, lengthens by 1.04 Å. The Si moves 0.21 Å relative to those neighbours. A bond breaks between one F and one Si, which part from 1.68 to 2.72 Å.", "The following capture's numbers are only for information, and aren't settled, since the energy of one of its two charges isn't. At a charge of 0 the defect can capture a hole from the valence-band top, which frees 5.80 eV. The atoms then move, by 5.5 amu^½ Å in mass-weighted distance, and give 3.48 eV to phonons, so the emission peaks at 2.32 eV. Of that relaxation, 0.59 eV is the correction for the cell's size, mostly for the ions' polarisation beyond it. The motion and its forces are only those within the cell. By the forces that set off that motion, the phonons' mean energy is 45 meV, and so the Huang–Rhys factor is 77. That makes the band 0.93 eV wide at half its height in the cold, and 1.11 eV at 300 K. The two states' parabolas cross 0.39 eV up, which is the classical barrier to capture without light. Any error in HSE06's gap passes into these energies.", "At a charge of 0 the electron is loosely trapped. In our tests such ones came out up to 1.1 eV deeper than in HSE06, so that charge's energy and levels aren't settled.", "These numbers aren't settled, and are only for information. The charges that came out stable are +1, 0 and −1. With the Fermi level at the valence-band top, the formation energy came out at 2.65 eV at a charge of 0. A localised carrier's energy is from an orbital of the distorted cell without it, and moves with its band edge from r²SCAN to HSE06. Counted from the valence-band top, the runs put the level (+1/0) at 5.80 eV and the level (0/−1) at 6.33 eV.", "F₂ and O₂ are taken as no richer than at 1000 K and 1 bar, and all else is at 0 K. With the Fermi level less than 3.15 eV above the valence-band top its energy is below zero, so it would form until it had pushed the Fermi level back.", "Only the nearest neighbours are listed, so longer bonds may be left out. HSE06 often makes so wide a gap too narrow, by a few tenths of an eV or, in the widest, by over 2 eV, so levels may lie further from one edge or both than is given, and one just inside the true gap may be missed. The edges' error also passes into the formation energies of charged states, and of those with a shallow or localised carrier."]}, "run_times": {"this_property": ["Our DFT code, r²SCAN single point, 6 runs: from 12 s (16 atoms, 75 k-points) to 32 s (64 atoms, 1 k-point, spin-polarised) on 4 vCPUs, summing to 2.1 min.", "Our DFT code, HSE06 single point with band energies (16 atoms, 32 k-points, bands at 1 k-point): 29 s on 16 vCPUs (AMD EPYC).", "Our DFT code, r²SCAN single point with band energies, 2 runs (16 atoms, 108 k-points): 13 s (bands at 14 k-points) and 19 s (bands at 4 k-points) on 4 vCPUs (Intel Xeon).", "Our DFT code, r²SCAN DFPT Γ-point phonons, permittivity and Born charges with their ground state (16 atoms, 75 k-points, further k-points of its own for the field's response): 20 s on 16 vCPUs (AMD EPYC).", "pydefect, finite-size charge corrections, 13 runs: 2 to 3 s each on 4 vCPUs, summing to 30 s.", "Its runs, timed or not, include those on the perfect crystal, and any on an element, but not those behind its hull of competing phases."]}}